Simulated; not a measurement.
{"formula": "Ge2SeS", "space_group": "P2_1/m", "property": "electric field gradients and quadrupole couplings", "method": {"name": "r²SCAN+rVV10", "program": "dft", "known_error": "In our tests on 74 crystals, 83 quadrupole couplings of various elements lay typically 10% from the measured ones, and within 25% four times in five, though small ones can be far off."}, "notes": ["The gradients are for atoms at rest. Vzz is the tensor's principal value of largest size. A coupling is the size of eQVzz/h, for the isotope's tabulated quadrupole moment Q (Stone, IAEA, INDC(NDS)-0833, 2021). A site's number counts its element's sites in the structure's order.", "The remaining notes are on the crystal's structure and ground state.", "The gap in r²SCAN+rVV10 is typically 20 to 30% too narrow, by our tests."], "values": {"sites": {"Ge1": {"Vzz_1e21_V_per_m2": -7.94, "asymmetry": 0.32, "isotope": "73Ge", "quadrupole_coupling_size_MHz": 37.6, "highest_NQR_line_MHz": 6.22}, "Ge2": {"Vzz_1e21_V_per_m2": -8.5, "asymmetry": 0.19, "isotope": "73Ge", "quadrupole_coupling_size_MHz": 40.3, "highest_NQR_line_MHz": 6.69}, "Se": {"Vzz_1e21_V_per_m2": -11.8, "asymmetry": 0.33}, "S": {"Vzz_1e21_V_per_m2": -6.33, "asymmetry": 0.12, "Vzz_axis": "at 59° to its shortest bond (to Ge)", "isotope": "33S", "quadrupole_coupling_size_MHz": 10.6, "highest_NQR_line_MHz": 5.32}}}, "structure": {"cell": {"a": 4.499, "b": 3.708, "c": 10.725, "beta": 90.54}, "sites": [["Ge", "2e", 0.1103, 0.25, 0.3669], ["Ge", "2e", 0.3631, 0.25, 0.8847], ["Se", "2e", 0.5082, 0.25, 0.6536], ["S", "2e", 0.9856, 0.25, 0.1462]], "relaxed_in": "r²SCAN+rVV10", "starting_structure": "an ordered model of a disordered alloy, made by putting other elements into a structure from the Materials Project or the Crystallography Open Database and relaxing it with the learned potential PET-OMat"}, "ground_state": {"method": "r²SCAN+rVV10", "program": "dft", "energy_above_hull_meV_per_atom": 30, "magnetic_order": "none"}, "notes_on_the_results": {"notes": ["By Löwdin's projections, S's p orbital along the axis of Vzz holds 1.62 electrons, and the two across it 1.41 each on average. These counts move charge from anions to cations, so they compare only between sites with like neighbours, and to about 0.03 electron. In our tests such counts followed large changes of a gradient, but not always those of about 10%."]}, "run_times": {"this_property": ["r²SCAN+rVV10 single point with electric field gradients (8 atoms, 216 k-points): 15 s on 4 vCPUs (AMD EPYC).", "r²SCAN+rVV10 single point (8 atoms, 216 k-points): 20 s on 4 vCPUs (AMD EPYC).", "Together these used 2.3 vCPU-minutes."]}}